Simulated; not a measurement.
{"formula": "GaAlP2", "space_group": "I-42d", "property": "point defect", "of": {"defect": "Al on Ga's site"}, "method": {"name": "r²SCAN supercell at one k-point, searched from several starting structures in PBEsol, corrected for its size, and set against HSE06's band edges", "program": "VASP 6.6.1, with our DFT code for the band edges and the permittivity, and pydefect 0.10.1 for the correction", "known_error": "This sort of defect wasn't checked systematically, but donors' levels deeper than 0.1 eV were 0.4 eV from measured ones on average, and anion vacancies' 0.6 eV; formation energies were 0.5 eV off for Schottky and Frenkel pairs, nearly all in halides, and a like calculation of neutral oxygen vacancies was 0.8 eV off."}, "notes": ["An electron that might trap itself beside it wasn't sought. Only the nearest neighbours are listed, so longer bonds may be left out.", "The remaining notes are on the crystal's structure and ground state.", "The gap in r²SCAN is typically 20 to 30% too narrow, by our tests."], "caution": "Some of these results are doubtful; see the notes after them.", "structure": {"cell": {"a": 5.465, "c": 10.935}, "sites": [["Ga", "4a", 0, 0, 0], ["Al", "4b", 0, 0, 0.5], ["P", "8d", 0.2496, 0.25, 0.125]], "relaxed_in": "r²SCAN", "starting_structure": "a calculated one from the Alexandria database"}, "values": {"host_band_gap_eV": 2.28, "stable_charges": [0], "transition_levels": [], "formation_energy_with_fermi_level_at_valence_band_top_eV": {"0": -0.02}, "formation_energy_with_fermi_level_in_mid_gap_eV": -0.02, "growth_for_these_energies": {"favours_the_defect": "most", "chemical_potentials_from_elements_at_0_K_eV": {"Al": -1.49, "Ga": -1.05}, "in_equilibrium_with": ["solid AlP from the Materials Project", "solid GaP from the Materials Project"]}}, "ground_state": {"method": "r²SCAN", "program": "our DFT code", "energy_above_hull_meV_per_atom": 4, "magnetic_order": "none"}, "notes_on_the_results": {"notes": ["Charges from +2 to −2 were calculated, in a supercell of 48 atoms whose images lie 10.2 Å apart. There, at one mean-value k-point, away from Γ, VASP relaxed 15 defect structures with PBEsol, and then, with r²SCAN, the best at each charge that the defect held. A relaxation stops, often at its first step in the second functional, once it is predicted to gain under 4 meV more in the first or 8 meV in the second, and that gain is counted. One that runs out of steps may have up to 50 meV left. The size correction (after Kumagai and Oba) uses a static permittivity of 10.4.", "Aligned by the mean electrostatic potential, HSE06's valence-band top lies 0.29 eV below r²SCAN's, and its conduction-band bottom 0.08 eV above r²SCAN's, whose gap is 1.92 eV with the supercell's settings. Unless it is said below, a deep level stays put while those edges move, so its depth changes by that edge's shift.", "The defect is neutral at every Fermi level, with no level in the gap.", "At a charge of 0, it has 4 P at 2.36 Å, where Ga had 4 P at 2.37 Å.", "These energies put the crystal 4 meV per atom above its competing phases of other formulas, which is within the functional's error, so it is taken as level with them, which narrows the chemical potentials' range or fixes them.", "With the Fermi level at the valence-band top, the formation energy is 1.83 eV at a charge of +2. By these runs that charge is never stable, and in a larger cell the defect may not keep it.", "When neutral it costs about nothing, so it mixes freely with the host.", "Another form of this crystal is 1 meV per atom lower, so this one may be unstable to a distortion that this supercell can't hold."]}, "run_times": {"this_property": ["Our DFT code, r²SCAN single point (8 atoms, 75 k-points): 6 s on 4 vCPUs (AMD EPYC).", "Our DFT code, HSE06 single point with band energies (8 atoms, 75 k-points, bands at 3 k-points): 28 s on 16 vCPUs (AMD EPYC).", "Our DFT code, r²SCAN single point with band energies (8 atoms, 147 k-points, bands at 4 k-points): 9 s on 4 vCPUs (AMD EPYC).", "Our DFT code, r²SCAN DFPT Γ-point phonons, permittivity and Born charges with their ground state (8 atoms, 5×5×5 k-mesh, further k-points of its own for the field's response): 27 s on 16 vCPUs (AMD EPYC).", "pydefect, finite-size charge corrections, 13 runs: 2 to 3 s each on 4 vCPUs (AMD EPYC), summing to 27 s.", "Its runs, timed or not, include those on the perfect crystal, and any on an element, but not those behind its hull of competing phases."]}}